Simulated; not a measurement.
{"formula": "CdZn4Te4S", "space_group": "Imm2", "property": "relaxed structure and formation energy", "method": {"name": "r²SCAN+rVV10", "program": "dft", "known_error": "On compounds with a large volume per atom in our tests, it missed measured formation enthalpies by 0.06 eV per atom and volumes by 1.7% on average. Its competing phases and elements may have used any of our builds. Put on one zero, their energies agreed within 0.13 meV per atom in nine of ten, but about one magnetic run in fifty ended in another state."}, "notes": ["A learned potential took the relaxation's first steps, and DFT finished it. No distortion of lower symmetry was looked for, except any that an order of spins or orbitals brings, so the crystal may be unstable against one.", "The values with spin–orbit coupling rest on a further run, with no atom moved. All the others leave it out.", "The hull is built from a list of measured and predicted phases of these elements, in the same method. Most of those were relaxed by a learned potential and then loosely by DFT, which in a few left the potential's cell as it was.", "A label such as Zn1 counts that element's sites, in the structure's order.", "Our list of phases has no other structure of this formula, so none was compared.", "The gap in r²SCAN+rVV10 is typically 20 to 30% too narrow, by our tests.", "With spin–orbit coupling a gap in r²SCAN+rVV10 is usually too narrow, so it needn't be nearer the real one than the gap without."], "values": {"formation_energy_eV_per_atom": -0.591, "energy_above_hull_meV_per_atom": 28, "cohesive_energy_eV_per_atom": 2.71, "band_gap_eV": 1.54, "gap_is_direct": true, "least_direct_gap_eV": 1.54, "density_g_per_cm3": 5.56, "volume_Å3_per_atom": 27.36, "magnetic_order": "none", "formation_energy_with_spin_orbit_eV_per_atom": -0.583, "band_gap_with_spin_orbit_eV": 1.34, "least_direct_gap_with_spin_orbit_eV": 1.34, "dimensions_of_bonding": 3, "is_polar": true, "nearest_neighbours_Å": {"Zn–S": 2.33, "Cd–S": 2.57, "Zn–Te": 2.62}, "neighbours": {"Cd": "2 S at 2.57 Å and 2 Te at 2.81 Å [CdS₂Te₂ tetrahedron, angles 99 to 113°]", "Zn1": "4 Te (1 at 2.62 and 3 at 2.63 Å) [ZnTe₄ tetrahedron, angles 106 to 112°]", "Zn2": "1 S at 2.33 Å and 3 Te (2 at 2.63 and 1 at 2.66 Å) [ZnSTe₃ tetrahedron, angles 106 to 112°]", "Te1": "3 Zn at 2.63 Å and 1 Cd at 2.81 Å", "Te2": "4 Zn (1 at 2.62, 2 at 2.63 and 1 at 2.66 Å)", "S": "2 Zn at 2.33 Å (114° apart) and 2 Cd at 2.57 Å"}, "shortest_distances_of_other_pairs_Å": {"Zn–Zn": 3.91, "Cd–Zn": 3.96}, "lowest_mixture_of_other_formulas": [{"formula": "ZnTe", "space_group": "F-43m", "share_of_atoms": 0.6, "formation_energy_eV_per_atom": -0.534, "structure_is_from": "the Materials Project"}, {"formula": "CdTe", "space_group": "F-43m", "share_of_atoms": 0.2, "formation_energy_eV_per_atom": -0.517, "structure_is_from": "the Materials Project"}, {"formula": "ZnS", "space_group": "F-43m", "share_of_atoms": 0.2, "formation_energy_eV_per_atom": -0.973, "structure_is_from": "the Materials Project"}], "energy_above_that_mixture_meV_per_atom": 28}, "structure": {"cell": {"a": 4.276, "b": 21.19, "c": 6.039}, "sites": [["Cd", "2a", 0, 0, 0], ["Zn", "4d", 0, 0.2031, 0.0543], ["Zn", "4d", 0, 0.4078, 0.0528], ["Te", "4d", 0, 0.1009, 0.3018], ["Te", "4d", 0, 0.3045, 0.3023], ["S", "2b", 0, 0.5, 0.2638]], "relaxed_in": "r²SCAN+rVV10", "before_relaxation": {"source": "a calculated one, made by putting other elements into a structure from the Materials Project or the Crystallography Open Database and relaxing it with the learned potential PET-OMat", "space_group": "Imm2", "cell": {"a": 4.341, "b": 21.574, "c": 6.137}, "sites": [["Cd", "2a", 0, 0, 0], ["Zn", "4d", 0, 0.2029, 0.0529], ["Zn", "4d", 0, 0.4078, 0.0511], ["Te", "4d", 0, 0.1008, 0.2999], ["Te", "4d", 0, 0.3044, 0.3003], ["S", "2b", 0, 0.5, 0.2625]]}}, "notes_on_the_results": {"notes": ["Through its 2 Te and 2 S, Cd shares corners with 2 Cd (Cd–S–Cd 113°) and 10 Zn. Through its 4 Te, Zn1 shares corners with 1 Cd and 11 Zn (Zn–Te–Zn 106 to 113°). Through its 3 Te and 1 S, Zn2 shares corners with 4 Cd and 8 Zn (Zn–S/Te–Zn 109 to 114°).", "The formation energy is relative to hcp Cd, hcp Zn, trigonal Te and orthorhombic S₈.", "No moments survive from a start with parallel spins.", "The band gap is direct, at Γ."]}, "run_times": {"relaxation_and_ground_state": ["The learned potential PET-MAD, first guess at the structure, which DFT may not use (10 atoms): 9 s on 4 vCPUs (Intel Xeon).", "r²SCAN+rVV10 single point, 3 runs (10 atoms): from 10 s (25 k-points) to 23 s (200 k-points) on 4 vCPUs (AMD EPYC), summing to 49 s.", "r²SCAN+rVV10 relaxation (10 atoms, 36 k-points, 5 steps): 18 s on 4 vCPUs (AMD EPYC).", "r²SCAN+rVV10 single point with band energies (10 atoms, 36 k-points, bands at 60 k-points): 6 s on 16 vCPUs (AMD EPYC).", "r²SCAN+rVV10 single point with band energies (10 atoms, 36 k-points, bands at 4 k-points): 13 s on 4 vCPUs (AMD EPYC).", "r²SCAN+rVV10+SOC single point with band energies, 2 runs (10 atoms, 25 k-points): 13 s (bands at 8 k-points) and 17 s (with a search for the band edges over many further k-points) on 16 vCPUs (AMD EPYC).", "Together these used 16 vCPU-minutes."]}}